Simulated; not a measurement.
{"formula": "Cs2Ba3Cu2Sb2S10", "space_group": "C2/m", "property": "point defect", "of": {"defect": "Cs vacancy"}, "method": {"name": "r²SCAN+rVV10 supercell at one k-point, searched from several starting structures in PBEsol, corrected for its size, and set against HSE06's band edges", "program": "VASP 6.6.1, with our DFT code for the band edges and the permittivity, and pydefect 0.10.1 for the correction"}, "notes": ["Charges from +1 to −3 were calculated, in a supercell of 57 atoms whose images lie 9.9 Å apart. There, at one mean-value k-point, away from Γ, VASP relaxed eleven defect structures with PBEsol, and then, with r²SCAN+rVV10, the best at each charge that the defect held. A relaxation stops, often at its first step in the second functional, once it is predicted to gain under 4 meV more in the first or 8 meV in the second, and that gain is counted. One that runs out of steps may have up to 50 meV left. The size correction (after Kumagai and Oba) uses a static permittivity of 10.0 to 14.6 by axis.", "The remaining notes are on the crystal's structure and ground state.", "r²SCAN+rVV10 puts Cu's and Ag's filled d levels too high, so such a compound's gap is typically 0.6 to 1.1 eV too narrow, and can close."], "caution": "Some of these results are doubtful; see the notes after them.", "structure": {"cell": {"a": 16.109, "b": 7.41, "c": 9.362, "beta": 116.67}, "sites": [["Cs", "4i", 0.2888, 0, 0.0665], ["Ba", "2a", 0, 0, 0], ["Ba", "4i", 0.1655, 0, 0.5117], ["Cu", "4h", 0, 0.2923, 0.5], ["Sb", "4i", 0.4336, 0, 0.7772], ["S", "4i", 0.3844, 0, 0.4906], ["S", "8j", 0.063, 0.1448, 0.7359], ["S", "8j", 0.1677, 0.2554, 0.2267]], "relaxed_in": "r²SCAN+rVV10", "starting_structure": "a calculated one from the Open Quantum Materials Database"}, "values": {"host_band_gap_eV": 2.41, "stable_charges": [0, -1], "further_charges_may_be_stable": true, "transition_levels": [{"charges": "0/-1", "above_valence_band_eV": null, "below_conduction_band_eV": null}], "formation_energy_with_fermi_level_at_valence_band_top_eV": {"0": null, "-1": 1.34}, "formation_energy_with_fermi_level_in_mid_gap_eV": 0.13, "growth_for_these_energies": {"favours_the_defect": "most", "chemical_potentials_from_elements_at_0_K_eV": {"Cs": -2.65}, "in_equilibrium_with": ["solid Ba₃Sb₂S₇ from the Materials Project", "solid CsCu₃S₃ from Alexandria", "solid CuS₂ from the Materials Project"]}, "opposite_growth": {"chemical_potentials_from_elements_at_0_K_eV": {"Cs": -2.15}, "in_equilibrium_with": ["solid BaS from the Materials Project", "solid Cs₃SbS₄ from the Materials Project", "solid Ba₈Sb₆S₁₇ from the Materials Project", "solid CsCu₂S₂ (structure by analogy)"], "adds_to_formation_energy_eV": 0.51}}, "ground_state": {"method": "r²SCAN+rVV10", "program": "our DFT code", "energy_above_hull_meV_per_atom": 0, "magnetic_order": "none"}, "notes_on_the_results": {"notes": ["Aligned by the mean electrostatic potential, HSE06's valence-band top lies 0.61 eV below r²SCAN+rVV10's, and its conduction-band bottom 0.24 eV above r²SCAN+rVV10's, whose gap is 1.57 eV with the supercell's settings. These values leave out spin–orbit coupling, which hardly changes the ground state's gap. Unless it is said below, a deep level stays put while those edges move, so its depth changes by that edge's shift.", "The level (0/−1) isn't settled: at a charge of 0, its hole might trap itself in so polar a crystal, and no distortion that would trap it was calculated. It isn't known whether the defect can turn positive.", "At a charge of −1, its 9 nearest S (at first 3.48 to 3.72 Å away) move by up to 0.1 Å outwards and 0.1 Å inwards, its 2 nearest Cs (at first 3.93 Å away) move about 0.25 Å inwards, and its nearest Sb (at first 4.03 Å away) moves about 0.05 Å inwards. At a charge of −3, its 9 nearest S (at first 3.48 to 3.72 Å away) move by up to 0.1 Å outwards and 0.1 Å inwards, its 2 nearest Cs (at first 3.93 Å away) move about 0.25 Å inwards, and its nearest Sb (at first 4.03 Å away) moves about 0.05 Å outwards.", "The following capture's numbers are only for information, and aren't settled, since the energy of one of its two charges isn't. At a charge of −3 the defect can capture a hole from the valence-band top, which frees 1.59 eV. Its luminescence isn't settled, since with the atoms held the charge of −2 didn't stay on the defect, so these numbers are only for information. The atoms then move, by 6.5 amu^½ Å in mass-weighted distance, and give 0.64 eV to phonons, so the emission peaks at 0.94 eV. Of that relaxation, 0.08 eV is the correction for the cell's size, mostly for the ions' polarisation beyond it. The motion and its forces are only those within the cell. By the forces that set off that motion, the phonons' mean energy is 10 meV, and so the Huang–Rhys factor is 62. That makes the band 0.19 eV wide at half its height in the cold, and 0.43 eV at 300 K. The two states' parabolas cross 0.35 eV up, which is the classical barrier to capture without light. Any error in HSE06's gap passes into these energies. This capture is at the level (−2/−3), 1.59 eV above the valence-band top and 0.83 eV below the conduction-band bottom. That isn't among the levels above, since the state at a charge of −2 misses being stable by 0.11 eV where it comes nearest. In that state, with one unpaired electron and 68% of the atoms' spin on two S, its 9 nearest S (at first 3.48 to 3.72 Å away) move by up to 0.1 Å outwards and 0.1 Å inwards, its 2 nearest Cs (at first 3.93 Å away) move about 0.2 Å inwards, and its nearest Sb (at first 4.03 Å away) moves about 0.05 Å inwards.", "Not every starting structure settled in the search for a distortion that traps a hole at a charge of −3, so a lower state at a charge of −2 may have been missed.", "These further numbers aren't settled. A state at a charge of 0 isn't counted, since a carrier might trap itself more deeply. If it is counted, then by r²SCAN+rVV10's own states, at 0, −1, −2 and −3, (0/−1) lies 0.09 eV above the valence-band top. A carrier in a wide orbital is counted from its band edge there, and moves with it from r²SCAN to HSE06. The energy of so spread a hole depends on the cell. At its one k-point, the perfect crystal's highest filled level lies 0.06 eV below the valence-band top. At a charge of −2 the search for a trapped hole found one that is bound by 0.78 eV, but its level reached the gap's other edge, where this method can't follow it. The distortion that traps the hole costs 0.78 eV, so that its light would peak at 0.85 eV.", "At a charge of −3, but for the move of the conduction-band bottom to HSE06's, electrons are bound hardly more deeply than in the perfect crystal, if at all, and may lie on the host. So that charge isn't counted. Whether a charge more negative than −1 is stable isn't known, since that turns on an energy that this method can't give.", "These numbers aren't settled, and are only for information. With the Fermi level at the valence-band top, the formation energy came out at 1.14 eV or less at a charge of 0, 3.15 eV at −2 and 4.74 eV at −3. A bound isn't a run's energy, but that of the next charge with a weakly bound carrier added. Counted from the valence-band top, the runs put the level (−1/−3) at 1.70 eV.", "With the Fermi level less than 1.08 eV below the conduction-band bottom its energy is below zero, so it would form until it had pushed the Fermi level back.", "HSE06 often makes so wide a gap too narrow, by a few tenths of an eV or, in the widest, by over 2 eV, so levels may lie further from one edge or both than is given, and one just inside the true gap may be missed. The edges' error also passes into the formation energies of charged states, and of those with a shallow or localised carrier."], "on_the_method": {"known_error": "This sort of defect wasn't checked systematically, but donors' levels deeper than 0.1 eV were 0.4 eV from measured ones on average, and anion vacancies' 0.6 eV; formation energies were 0.5 eV off for Schottky and Frenkel pairs, nearly all in halides, and a like calculation of neutral oxygen vacancies was 0.8 eV off."}}, "run_times": {"this_property": ["Our DFT code, r²SCAN single point (19 atoms, 3×3×3 k-mesh): 12 s on 4 vCPUs (AMD EPYC).", "Our DFT code, r²SCAN single point (19 atoms, 100 k-points): 11 s on 16 vCPUs (AMD EPYC).", "Our DFT code, r²SCAN single point with band energies, 3 runs (19 atoms, 3×3×3 k-mesh): from 11 s (bands at 17 k-points) to 16 s (bands at 68 k-points) on 16 vCPUs (AMD EPYC), summing to 41 s.", "Our DFT code, HSE06 single point with band energies (19 atoms, 3×3×3 k-mesh, bands at 3 k-points): 3.1 min on 16 vCPUs (AMD EPYC).", "Our DFT code, r²SCAN single point with band energies (19 atoms, 36 k-points, bands at 4 k-points): 32 s on 4 vCPUs (Intel Xeon).", "Our DFT code, r²SCAN DFPT Γ-point phonons, permittivity and Born charges with their ground state (19 atoms, 36 k-points, further k-points of its own for the field's response): 64 s on 16 vCPUs (AMD EPYC).", "pydefect, finite-size charge corrections, 33 runs: 1 to 7 s each on 4 vCPUs (AMD EPYC), summing to 82 s.", "Its runs, timed or not, include those on the perfect crystal, and any on an element, but not those behind its hull of competing phases."]}}